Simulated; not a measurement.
{"material": "amorphous Ba₀.₆Si₀.₄O₁.₄ on 4H-SiC", "family": "amorphous insulators on GaN and silicon carbide", "design": {"channel": "4H-SiC", "host": "Ba", "guest": "Si", "share": 0.4, "nitrogen": 0}, "what": "one periodic stack of amorphous Ba₀.₆Si₀.₄O₁.₄ and 4H-SiC(0001), with two interfaces", "formula": "Ba24C120H24O68Si136", "method": "Quenched from the melt with the learned potential PET-MAD, and partly relaxed in r²SCAN with the channel's inner planes held. The barriers use this stack's line-up, HSE06 edges for the channel, and dielectric-dependent PBE0 edges for the vibrating glass. The channel is two mirrored halves, whose backs are capped with hydrogen and face each other across a gap.", "check_against_measurements": {"summary": "Barriers for holes were compared with 18 photoemission values from three groups, mostly of simple oxides on GaN. A change of insulator within one group's values was 0.63 eV off, against 1.03 eV for predicting no change, but among the metal oxides alone it was hardly better than predicting no change. Barriers for electrons failed the same check (1.6 eV off, no better than no change), and oxynitrides, the interface's own dipole and the other properties are unchecked.", "properties": {"barrier for holes": {"bar": "missed, with an error in a change of 0.63 eV, where 0.5 was allowed and predicting no change gives 1.03", "least_change_taken_as_resolved": "0.65 eV"}}, "failed": {"barrier for electrons": "an error in a change of 1.63 eV, against a bar of 0.50 and 1.60 for predicting no change"}}, "known_limit": "Against 12 measured cases on GaN and SiC, ten of this method's conduction edges were within about 0.8 eV, as often high as low. MgO's was about 3 eV too low, and that of an oxide of Al and Ti 1.5 eV too high. So a change in the barrier for electrons between insulators was no better than predicting none.", "caveats": ["By our own rule, a cell is partly crystallised if its cations' strongest Bragg peak is over half a perfect crystal's. Glassy ones have 0.15 to 0.4 of it, and some lie between.", "The hybrid's gaps of these glasses can miss those of real films by about 2 eV either way. Silica's is 9.9 eV against a measured 8.9 (Afanas'ev and Stesmans, 2000), and MgO's barriers on GaN are 2.3 eV for holes and 0.1 for electrons, against a measured 1.2 and 2.8 (Supardan and colleagues, 2019)."], "quench_ps": 13.8, "partly_crystallised": false, "strongest_bragg_peak_of_the_cations": 0.238, "barriers_ev": {"electrons": 0.936, "holes": 2.205}, "r2scan_gap_at_one_k_point_ev": 1.957, "largest_force_left_ev_angstrom": 0.256, "structure_from_learned_potential": {"lattice_angstrom": [[9.228, 5.328, 0.0], [-9.228, 5.328, 0.0], [0.0, 0.0, 50.146]], "sites_fractional": [["Si", 0.9989, 0.5048, 0.5466], ["Si", 0.167, 0.8341, 0.545], ["Si", 0.9975, 0.0021, 0.5465], ["Si", 0.1654, 0.333, 0.5487], ["Si", 0.3306, 0.6686, 0.5458], ["Si", 0.3328, 0.1665, 0.549], ["Si", 0.4983, 0.5002, 0.5456], ["Si", 0.6667, 0.8358, 0.5453], ["Si", 0.4955, 0.9992, 0.5462], ["Si", 0.6647, 0.3383, 0.5468], ["Si", 0.8294, 0.6647, 0.5454], ["Si", 0.8334, 0.1677, 0.5454], ["C", 0.1664, 0.6683, 0.5329], ["C", 0.3324, 0.0016, 0.5335], ["C", 0.1659, 0.1665, 0.535], ["C", 0.3318, 0.5014, 0.535], ["C", 0.4994, 0.8345, 0.5338], ["C", 0.4975, 0.3333, 0.534], ["C", 0.6648, 0.6683, 0.5334], ["C", 0.8325, 0.0011, 0.5327], ["C", 0.6641, 0.1687, 0.5356], ["C", 0.8305, 0.5002, 0.5332], ["C", 0.9981, 0.8336, 0.535], ["C", 0.9996, 0.3353, 0.5345], ["Si", 0.1668, 0.6668, 0.4958], ["Si", 0.3333, 0.0006, 0.4962], ["Si", 0.1666, 0.1668, 0.497], ["Si", 0.3327, 0.4999, 0.4966], ["Si", 0.4997, 0.8334, 0.496], ["Si", 0.4992, 0.333, 0.4964], ["Si", 0.6662, 0.6667, 0.4959], ["Si", 0.8337, 0.0004, 0.4957], ["Si", 0.666, 0.1673, 0.4966], ["Si", 0.8326, 0.4997, 0.496], ["Si", 0.9998, 0.8335, 0.4964], ["Si", 0.0003, 0.3336, 0.4967], ["C", 0.1667, 0.5, 0.4838], ["C", 0.3333, 0.8333, 0.4838], ["C", 0.1667, 1.0, 0.4838], ["C", 0.3333, 0.3333, 0.4838], ["C", 0.5, 0.6667, 0.4838], ["C", 0.5, 0.1667, 0.4838], ["C", 0.6667, 0.5, 0.4838], ["C", 0.8333, 0.8333, 0.4838], ["C", 0.6667, 1.0, 0.4838], ["C", 0.8333, 0.3333, 0.4838], ["C", 0.0, 0.6667, 0.4838], ["C", 0.0, 0.1667, 0.4838], ["Si", 0.1667, 0.5, 0.4461], ["Si", 0.3333, 0.8333, 0.4461], ["Si", 0.1667, 1.0, 0.4461], ["Si", 0.3333, 0.3333, 0.4461], ["Si", 0.5, 0.6667, 0.4461], ["Si", 0.5, 0.1667, 0.4461], ["Si", 0.6667, 0.5, 0.4461], ["Si", 0.8333, 0.8333, 0.4461], ["Si", 0.6667, 1.0, 0.4461], ["Si", 0.8333, 0.3333, 0.4461], ["Si", 0.0, 0.6667, 0.4461], ["Si", 0.0, 0.1667, 0.4461], ["C", 0.1667, 0.6667, 0.4335], ["C", 0.3333, 0.0, 0.4335], ["C", 0.1667, 0.1667, 0.4335], ["C", 0.3333, 0.5, 0.4335], ["C", 0.5, 0.8333, 0.4335], ["C", 0.5, 0.3333, 0.4335], ["C", 0.6667, 0.6667, 0.4335], ["C", 0.8333, 0.0, 0.4335], ["C", 0.6667, 0.1667, 0.4335], ["C", 0.8333, 0.5, 0.4335], ["C", 0.0, 0.8333, 0.4335], ["C", 0.0, 0.3333, 0.4335], ["Si", 0.1667, 0.6667, 0.3958], ["Si", 0.3333, 0.0, 0.3958], ["Si", 0.1667, 0.1667, 0.3958], ["Si", 0.3333, 0.5, 0.3958], ["Si", 0.5, 0.8333, 0.3958], ["Si", 0.5, 0.3333, 0.3958], ["Si", 0.6667, 0.6667, 0.3958], ["Si", 0.8333, 0.0, 0.3958], ["Si", 0.6667, 0.1667, 0.3958], ["Si", 0.8333, 0.5, 0.3958], ["Si", 0.0, 0.8333, 0.3958], ["Si", 0.0, 0.3333, 0.3958], ["C", 1.0, 0.5, 0.3834], ["C", 0.1667, 0.8333, 0.3834], ["C", 0.0, 0.0, 0.3834], ["C", 0.1667, 0.3333, 0.3834], ["C", 0.3333, 0.6667, 0.3834], ["C", 0.3333, 0.1667, 0.3834], ["C", 0.5, 0.5, 0.3834], ["C", 0.6667, 0.8333, 0.3834], ["C", 0.5, 1.0, 0.3834], ["C", 0.6667, 0.3333, 0.3834], ["C", 0.8333, 0.6667, 0.3834], ["C", 0.8333, 0.1667, 0.3834], ["Si", 1.0, 0.5, 0.3456], ["Si", 0.1667, 0.8333, 0.3456], ["Si", 0.0, 0.0, 0.3456], ["Si", 0.1667, 0.3333, 0.3456], ["Si", 0.3333, 0.6667, 0.3456], ["Si", 0.3333, 0.1667, 0.3456], ["Si", 0.5, 0.5, 0.3456], ["Si", 0.6667, 0.8333, 0.3456], ["Si", 0.5, 1.0, 0.3456], ["Si", 0.6667, 0.3333, 0.3456], ["Si", 0.8333, 0.6667, 0.3456], ["Si", 0.8333, 0.1667, 0.3456], ["C", 0.1667, 0.6667, 0.3331], ["C", 0.3333, 0.0, 0.3331], ["C", 0.1667, 0.1667, 0.3331], ["C", 0.3333, 0.5, 0.3331], ["C", 0.5, 0.8333, 0.3331], ["C", 0.5, 0.3333, 0.3331], ["C", 0.6667, 0.6667, 0.3331], ["C", 0.8333, 0.0, 0.3331], ["C", 0.6667, 0.1667, 0.3331], ["C", 0.8333, 0.5, 0.3331], ["C", 0.0, 0.8333, 0.3331], ["C", 0.0, 0.3333, 0.3331], ["H", 0.1667, 0.6667, 0.3117], ["H", 0.3333, 0.0, 0.3117], ["H", 0.1667, 0.1667, 0.3117], ["H", 0.3333, 0.5, 0.3117], ["H", 0.5, 0.8333, 0.3117], ["H", 0.5, 0.3333, 0.3117], ["H", 0.6667, 0.6667, 0.3117], ["H", 0.8333, 0.0, 0.3117], ["H", 0.6667, 0.1667, 0.3117], ["H", 0.8333, 0.5, 0.3117], ["H", 0.0, 0.8333, 0.3117], ["H", 0.0, 0.3333, 0.3117], ["Si", 0.0033, 0.5049, 0.9985], ["Si", 0.1656, 0.8397, 0.9972], ["Si", 0.9978, 0.0039, 0.9983], ["Si", 0.1674, 0.3316, 0.9974], ["Si", 0.3341, 0.6726, 0.0016], ["Si", 0.3419, 0.1747, 0.9971], ["Si", 0.4973, 0.506, 0.9985], ["Si", 0.6648, 0.8344, 0.0012], ["Si", 0.4997, 0.001, 0.001], ["Si", 0.6777, 0.3349, 0.9993], ["Si", 0.8288, 0.6631, 0.9976], ["Si", 0.8325, 0.166, 0.0099], ["C", 0.1666, 0.6718, 0.0118], ["C", 0.3345, 0.0043, 0.0113], ["C", 0.1698, 0.1684, 0.0111], ["C", 0.3291, 0.5007, 0.012], ["C", 0.5007, 0.8363, 0.0142], ["C", 0.5076, 0.34, 0.0108], ["C", 0.6658, 0.6687, 0.012], ["C", 0.832, 0.9987, 0.0137], ["C", 0.6649, 0.1659, 0.0139], ["C", 0.8376, 0.5022, 0.0123], ["C", 0.9966, 0.8346, 0.0108], ["C", 0.001, 0.3341, 0.0118], ["Si", 0.166, 0.6682, 0.0497], ["Si", 0.3325, 0.0005, 0.0494], ["Si", 0.1683, 0.167, 0.0491], ["Si", 0.3326, 0.4994, 0.0498], ["Si", 0.4996, 0.8333, 0.051], ["Si", 0.5014, 0.335, 0.0491], ["Si", 0.6664, 0.6663, 0.0497], ["Si", 0.8333, 0.9983, 0.0514], ["Si", 0.665, 0.1666, 0.0516], ["Si", 0.8342, 0.5014, 0.0497], ["Si", 0.9997, 0.8334, 0.049], ["Si", 0.0017, 0.3348, 0.0507], ["C", 0.1667, 0.5, 0.0627], ["C", 0.3333, 0.8333, 0.0627], ["C", 0.1667, 1.0, 0.0627], ["C", 0.3333, 0.3333, 0.0627], ["C", 0.5, 0.6667, 0.0627], ["C", 0.5, 0.1667, 0.0627], ["C", 0.6667, 0.5, 0.0627], ["C", 0.8333, 0.8333, 0.0627], ["C", 0.6667, 1.0, 0.0627], ["C", 0.8333, 0.3333, 0.0627], ["C", 0.0, 0.6667, 0.0627], ["C", 0.0, 0.1667, 0.0627], ["Si", 0.1667, 0.5, 0.1004], ["Si", 0.3333, 0.8333, 0.1004], ["Si", 0.1667, 1.0, 0.1004], ["Si", 0.3333, 0.3333, 0.1004], ["Si", 0.5, 0.6667, 0.1004], ["Si", 0.5, 0.1667, 0.1004], ["Si", 0.6667, 0.5, 0.1004], ["Si", 0.8333, 0.8333, 0.1004], ["Si", 0.6667, 1.0, 0.1004], ["Si", 0.8333, 0.3333, 0.1004], ["Si", 0.0, 0.6667, 0.1004], ["Si", 0.0, 0.1667, 0.1004], ["C", 0.1667, 0.6667, 0.113], ["C", 0.3333, 0.0, 0.113], ["C", 0.1667, 0.1667, 0.113], ["C", 0.3333, 0.5, 0.113], ["C", 0.5, 0.8333, 0.113], ["C", 0.5, 0.3333, 0.113], ["C", 0.6667, 0.6667, 0.113], ["C", 0.8333, 0.0, 0.113], ["C", 0.6667, 0.1667, 0.113], ["C", 0.8333, 0.5, 0.113], ["C", 0.0, 0.8333, 0.113], ["C", 0.0, 0.3333, 0.113], ["Si", 0.1667, 0.6667, 0.1506], ["Si", 0.3333, 0.0, 0.1506], ["Si", 0.1667, 0.1667, 0.1506], ["Si", 0.3333, 0.5, 0.1506], ["Si", 0.5, 0.8333, 0.1506], ["Si", 0.5, 0.3333, 0.1506], ["Si", 0.6667, 0.6667, 0.1506], ["Si", 0.8333, 0.0, 0.1506], ["Si", 0.6667, 0.1667, 0.1506], ["Si", 0.8333, 0.5, 0.1506], ["Si", 0.0, 0.8333, 0.1506], ["Si", 0.0, 0.3333, 0.1506], ["C", 1.0, 0.5, 0.1631], ["C", 0.1667, 0.8333, 0.1631], ["C", 0.0, 0.0, 0.1631], ["C", 0.1667, 0.3333, 0.1631], ["C", 0.3333, 0.6667, 0.1631], ["C", 0.3333, 0.1667, 0.1631], ["C", 0.5, 0.5, 0.1631], ["C", 0.6667, 0.8333, 0.1631], ["C", 0.5, 1.0, 0.1631], ["C", 0.6667, 0.3333, 0.1631], ["C", 0.8333, 0.6667, 0.1631], ["C", 0.8333, 0.1667, 0.1631], ["Si", 1.0, 0.5, 0.2008], ["Si", 0.1667, 0.8333, 0.2008], ["Si", 0.0, 0.0, 0.2008], ["Si", 0.1667, 0.3333, 0.2008], ["Si", 0.3333, 0.6667, 0.2008], ["Si", 0.3333, 0.1667, 0.2008], ["Si", 0.5, 0.5, 0.2008], ["Si", 0.6667, 0.8333, 0.2008], ["Si", 0.5, 1.0, 0.2008], ["Si", 0.6667, 0.3333, 0.2008], ["Si", 0.8333, 0.6667, 0.2008], ["Si", 0.8333, 0.1667, 0.2008], ["C", 0.1667, 0.6667, 0.2134], ["C", 0.3333, 0.0, 0.2134], ["C", 0.1667, 0.1667, 0.2134], ["C", 0.3333, 0.5, 0.2134], ["C", 0.5, 0.8333, 0.2134], ["C", 0.5, 0.3333, 0.2134], ["C", 0.6667, 0.6667, 0.2134], ["C", 0.8333, 0.0, 0.2134], ["C", 0.6667, 0.1667, 0.2134], ["C", 0.8333, 0.5, 0.2134], ["C", 0.0, 0.8333, 0.2134], ["C", 0.0, 0.3333, 0.2134], ["H", 0.1667, 0.6667, 0.2348], ["H", 0.3333, 0.0, 0.2348], ["H", 0.1667, 0.1667, 0.2348], ["H", 0.3333, 0.5, 0.2348], ["H", 0.5, 0.8333, 0.2348], ["H", 0.5, 0.3333, 0.2348], ["H", 0.6667, 0.6667, 0.2348], ["H", 0.8333, 0.0, 0.2348], ["H", 0.6667, 0.1667, 0.2348], ["H", 0.8333, 0.5, 0.2348], ["H", 0.0, 0.8333, 0.2348], ["H", 0.0, 0.3333, 0.2348], ["O", 0.9988, 0.767, 0.678], ["Ba", 0.7376, 0.7039, 0.7936], ["Ba", 0.6091, 0.0373, 0.7894], ["O", 0.7014, 0.3121, 0.9679], ["O", 0.591, 0.2165, 0.7534], ["O", 0.6822, 0.854, 0.5785], ["O", 0.9155, 0.4404, 0.7035], ["O", 0.6337, 0.2666, 0.8049], ["Si", 0.3834, 0.4056, 0.7722], ["Si", 0.0117, 0.7237, 0.8441], ["O", 0.3293, 0.3315, 0.743], ["O", 0.7074, 0.0714, 0.8449], ["O", 0.2431, 0.4416, 0.6434], ["Si", 0.7257, 0.7973, 0.7141], ["Si", 0.7313, 0.9364, 0.8369], ["Ba", 0.1458, 0.0524, 0.9338], ["O", 0.3327, 0.8661, 0.784], ["Ba", 0.0063, 0.378, 0.6132], ["O", 0.0212, 0.2523, 0.7113], ["O", 0.6173, 0.8679, 0.7121], ["O", 0.9686, 0.9946, 0.5795], ["Ba", 0.879, 0.1269, 0.6704], ["O", 0.2861, 0.6345, 0.8796], ["O", 0.0752, 0.0323, 0.6591], ["Ba", 0.0582, 0.1132, 0.7523], ["O", 0.8349, 0.9785, 0.8108], ["O", 0.6522, 0.8478, 0.9686], ["O", 0.7998, 0.8972, 0.8632], ["O", 0.795, 0.825, 0.7438], ["O", 0.4975, 0.8277, 0.9253], ["Ba", 0.1695, 0.6491, 0.6699], ["O", 0.0355, 0.8795, 0.8543], ["Si", 0.8243, 0.9993, 0.5916], ["O", 0.8574, 0.6234, 0.8309], ["O", 0.1224, 0.9884, 0.7119], ["O", 0.4571, 0.7257, 0.6708], ["Si", 0.0215, 0.3989, 0.7196], ["Ba", 0.2972, 0.5317, 0.9312], ["O", 0.9297, 0.8286, 0.9037], ["O", 0.0955, 0.6326, 0.7743], ["O", 0.5158, 0.9944, 0.9681], ["O", 0.5714, 0.7975, 0.8303], ["Ba", 0.5189, 0.1233, 0.6323], ["Ba", 0.5879, 0.409, 0.9408], ["O", 0.0576, 0.0961, 0.883], ["Ba", 0.4743, 0.6557, 0.6234], ["O", 0.6037, 0.022, 0.6699], ["Ba", 0.0755, 0.1919, 0.8335], ["Ba", 0.3578, 0.4418, 0.6922], ["O", 0.1823, 0.8343, 0.578], ["O", 0.4281, 0.5763, 0.7757], ["O", 0.981, 0.3774, 0.7519], ["Si", 0.1119, 0.5305, 0.8777], ["Si", 0.9607, 0.4614, 0.7771], ["O", 0.5196, 0.5066, 0.5785], ["Ba", 0.9018, 0.2494, 0.9449], ["Ba", 0.2388, 0.2228, 0.6224], ["O", 0.1862, 0.5352, 0.7155], ["Ba", 0.495, 0.8798, 0.8781], ["O", 0.8275, 0.1439, 0.5782], ["Ba", 0.4107, 0.1306, 0.7125], ["Ba", 0.3695, 0.7242, 0.7446], ["O", 0.36, 0.1899, 0.965], ["Ba", 0.9854, 0.7592, 0.6213], ["Si", 0.9531, 0.9249, 0.878], ["O", 0.0402, 0.6352, 0.8685], ["O", 0.9723, 0.0181, 0.9672], ["Si", 0.5134, 0.875, 0.6871], ["O", 0.6532, 0.6313, 0.7047], ["O", 0.9996, 0.5246, 0.5778], ["O", 0.8598, 0.9017, 0.6931], ["O", 0.6601, 0.532, 0.6227], ["O", 0.9437, 0.5327, 0.6399], ["O", 0.6644, 0.3622, 0.58], ["Ba", 0.8039, 0.3574, 0.8436], ["O", 0.1703, 0.3354, 0.5804], ["O", 0.1545, 0.3288, 0.9651], ["Si", 0.6378, 0.3363, 0.7762], ["O", 0.4726, 0.9757, 0.5792], ["O", 0.4651, 0.2601, 0.6661], ["O", 0.3602, 0.7077, 0.969], ["O", 0.5471, 0.4221, 0.7777], ["Si", 0.1619, 0.798, 0.7896], ["Si", 0.5099, 0.8483, 0.9565], ["O", 0.0711, 0.8655, 0.7772], ["O", 0.4824, 0.5157, 0.9665], ["O", 0.1636, 0.8487, 0.9651], ["O", 0.3172, 0.8363, 0.6225], ["O", 0.3317, 0.693, 0.5789], ["O", 0.2607, 0.3149, 0.795], ["O", 0.8227, 0.0122, 0.6226], ["O", 0.0773, 0.4135, 0.8545], ["O", 0.8064, 0.6483, 0.5782], ["O", 0.0404, 0.4603, 0.9065], ["Ba", 0.9953, 0.6671, 0.9317], ["O", 0.8072, 0.6349, 0.9659], ["Si", 0.3234, 0.8339, 0.5911], ["Si", 0.6627, 0.5067, 0.5919], ["Ba", 0.2888, 0.5886, 0.8184], ["O", 0.1435, 0.7621, 0.8221], ["O", 0.3788, 0.8761, 0.7022], ["O", 0.3403, 0.1631, 0.5806], ["Si", 0.0264, 0.9279, 0.6848], ["Ba", 0.7402, 0.4864, 0.6719], ["Ba", 0.9598, 0.7014, 0.732], ["O", 0.8123, 0.4738, 0.7717], ["O", 0.0137, 0.4971, 0.9665], ["O", 0.971, 0.3908, 0.804]]}, "structure_after_r2scan": {"lattice_angstrom": [[9.228, 5.328, 0.0], [-9.228, 5.328, 0.0], [0.0, 0.0, 50.146]], "sites_fractional": [["Si", 0.9997, 0.5041, 0.5472], ["Si", 0.1686, 0.8333, 0.5454], ["Si", 0.9993, 0.0018, 0.5459], ["Si", 0.1662, 0.3333, 0.5485], ["Si", 0.332, 0.6675, 0.5457], ["Si", 0.3342, 0.1657, 0.5485], ["Si", 0.5002, 0.4995, 0.5457], ["Si", 0.6679, 0.8352, 0.5457], ["Si", 0.4965, 0.9983, 0.5464], ["Si", 0.6661, 0.3373, 0.5467], ["Si", 0.8309, 0.6642, 0.5456], ["Si", 0.8336, 0.1668, 0.5453], ["C", 0.1671, 0.6673, 0.5332], ["C", 0.3333, 0.0005, 0.5336], ["C", 0.1671, 0.1668, 0.5349], ["C", 0.3335, 0.5009, 0.535], ["C", 0.5009, 0.834, 0.534], ["C", 0.4989, 0.3329, 0.5339], ["C", 0.6662, 0.6683, 0.5337], ["C", 0.8332, 0.0004, 0.5328], ["C", 0.6647, 0.1677, 0.5355], ["C", 0.8321, 0.5, 0.5334], ["C", 0.9996, 0.8331, 0.5352], ["C", 0.9998, 0.3348, 0.5347], ["Si", 0.1667, 0.6665, 0.496], ["Si", 0.3334, 0.0003, 0.4963], ["Si", 0.1669, 0.1668, 0.4969], ["Si", 0.333, 0.4999, 0.4967], ["Si", 0.5001, 0.8333, 0.4962], ["Si", 0.4995, 0.3328, 0.4965], ["Si", 0.6664, 0.6668, 0.4961], ["Si", 0.8336, 0.0002, 0.4957], ["Si", 0.6659, 0.1671, 0.4966], ["Si", 0.8329, 0.4997, 0.4962], ["Si", 0.0001, 0.8332, 0.4964], ["Si", 0.0002, 0.3336, 0.4968], ["C", 0.1667, 0.5, 0.4838], ["C", 0.3333, 0.8333, 0.4838], ["C", 0.1667, 1.0, 0.4838], ["C", 0.3333, 0.3333, 0.4838], ["C", 0.5, 0.6667, 0.4838], ["C", 0.5, 0.1667, 0.4838], ["C", 0.6667, 0.5, 0.4838], ["C", 0.8333, 0.8333, 0.4838], ["C", 0.6667, 1.0, 0.4838], ["C", 0.8333, 0.3333, 0.4838], ["C", 0.0, 0.6667, 0.4838], ["C", 0.0, 0.1667, 0.4838], ["Si", 0.1667, 0.5, 0.4461], ["Si", 0.3333, 0.8333, 0.4461], ["Si", 0.1667, 1.0, 0.4461], ["Si", 0.3333, 0.3333, 0.4461], ["Si", 0.5, 0.6667, 0.4461], ["Si", 0.5, 0.1667, 0.4461], ["Si", 0.6667, 0.5, 0.4461], ["Si", 0.8333, 0.8333, 0.4461], ["Si", 0.6667, 1.0, 0.4461], ["Si", 0.8333, 0.3333, 0.4461], ["Si", 0.0, 0.6667, 0.4461], ["Si", 0.0, 0.1667, 0.4461], ["C", 0.1667, 0.6667, 0.4335], ["C", 0.3333, 0.0, 0.4335], ["C", 0.1667, 0.1667, 0.4335], ["C", 0.3333, 0.5, 0.4335], ["C", 0.5, 0.8333, 0.4335], ["C", 0.5, 0.3333, 0.4335], ["C", 0.6667, 0.6667, 0.4335], ["C", 0.8333, 0.0, 0.4335], ["C", 0.6667, 0.1667, 0.4335], ["C", 0.8333, 0.5, 0.4335], ["C", 0.0, 0.8333, 0.4335], ["C", 0.0, 0.3333, 0.4335], ["Si", 0.1667, 0.6667, 0.3958], ["Si", 0.3333, 0.0, 0.3958], ["Si", 0.1667, 0.1667, 0.3958], ["Si", 0.3333, 0.5, 0.3958], ["Si", 0.5, 0.8333, 0.3958], ["Si", 0.5, 0.3333, 0.3958], ["Si", 0.6667, 0.6667, 0.3958], ["Si", 0.8333, 0.0, 0.3958], ["Si", 0.6667, 0.1667, 0.3958], ["Si", 0.8333, 0.5, 0.3958], ["Si", 0.0, 0.8333, 0.3958], ["Si", 0.0, 0.3333, 0.3958], ["C", 1.0, 0.5, 0.3834], ["C", 0.1667, 0.8333, 0.3834], ["C", 0.0, 0.0, 0.3834], ["C", 0.1667, 0.3333, 0.3834], ["C", 0.3333, 0.6667, 0.3834], ["C", 0.3333, 0.1667, 0.3834], ["C", 0.5, 0.5, 0.3834], ["C", 0.6667, 0.8333, 0.3834], ["C", 0.5, 1.0, 0.3834], ["C", 0.6667, 0.3333, 0.3834], ["C", 0.8333, 0.6667, 0.3834], ["C", 0.8333, 0.1667, 0.3834], ["Si", 1.0, 0.5, 0.3456], ["Si", 0.1667, 0.8333, 0.3456], ["Si", 0.0, 0.0, 0.3456], ["Si", 0.1667, 0.3333, 0.3456], ["Si", 0.3333, 0.6667, 0.3456], ["Si", 0.3333, 0.1667, 0.3456], ["Si", 0.5, 0.5, 0.3456], ["Si", 0.6667, 0.8333, 0.3456], ["Si", 0.5, 1.0, 0.3456], ["Si", 0.6667, 0.3333, 0.3456], ["Si", 0.8333, 0.6667, 0.3456], ["Si", 0.8333, 0.1667, 0.3456], ["C", 0.1667, 0.6667, 0.3331], ["C", 0.3333, 0.0, 0.3331], ["C", 0.1667, 0.1667, 0.3331], ["C", 0.3333, 0.5, 0.3331], ["C", 0.5, 0.8333, 0.3331], ["C", 0.5, 0.3333, 0.3331], ["C", 0.6667, 0.6667, 0.3331], ["C", 0.8333, 0.0, 0.3331], ["C", 0.6667, 0.1667, 0.3331], ["C", 0.8333, 0.5, 0.3331], ["C", 0.0, 0.8333, 0.3331], ["C", 0.0, 0.3333, 0.3331], ["H", 0.1667, 0.6667, 0.3117], ["H", 0.3333, 0.0, 0.3117], ["H", 0.1667, 0.1667, 0.3117], ["H", 0.3333, 0.5, 0.3117], ["H", 0.5, 0.8333, 0.3117], ["H", 0.5, 0.3333, 0.3117], ["H", 0.6667, 0.6667, 0.3117], ["H", 0.8333, 0.0, 0.3117], ["H", 0.6667, 0.1667, 0.3117], ["H", 0.8333, 0.5, 0.3117], ["H", 0.0, 0.8333, 0.3117], ["H", 0.0, 0.3333, 0.3117], ["Si", 0.0028, 0.5015, 0.9994], ["Si", 0.1657, 0.8379, 0.9976], ["Si", 0.9979, 0.0024, 0.9987], ["Si", 0.1673, 0.3295, 0.9983], ["Si", 0.3339, 0.6713, 0.0015], ["Si", 0.3419, 0.1732, 0.9974], ["Si", 0.4986, 0.5042, 0.9989], ["Si", 0.664, 0.8334, 0.0006], ["Si", 0.499, 0.9995, 0.0011], ["Si", 0.6768, 0.3339, 0.9996], ["Si", 0.8306, 0.6623, 0.9977], ["Si", 0.8319, 0.1649, 0.0101], ["C", 0.1669, 0.6702, 0.012], ["C", 0.3344, 0.0029, 0.0115], ["C", 0.1699, 0.1665, 0.0115], ["C", 0.3301, 0.5002, 0.0119], ["C", 0.5004, 0.8349, 0.014], ["C", 0.5071, 0.3386, 0.0112], ["C", 0.667, 0.6686, 0.0117], ["C", 0.8313, 0.9977, 0.0135], ["C", 0.6645, 0.1645, 0.0139], ["C", 0.8373, 0.5011, 0.0126], ["C", 0.9971, 0.8336, 0.0109], ["C", 0.0011, 0.3323, 0.0126], ["Si", 0.1661, 0.668, 0.0497], ["Si", 0.3325, 0.0001, 0.0494], ["Si", 0.1683, 0.1664, 0.0492], ["Si", 0.3327, 0.4994, 0.0497], ["Si", 0.4994, 0.833, 0.0508], ["Si", 0.5016, 0.3349, 0.0492], ["Si", 0.6667, 0.6665, 0.0495], ["Si", 0.833, 0.9981, 0.0514], ["Si", 0.6649, 0.1663, 0.0516], ["Si", 0.8341, 0.5012, 0.0497], ["Si", 0.9998, 0.8332, 0.049], ["Si", 0.0013, 0.3341, 0.051], ["C", 0.1667, 0.5, 0.0627], ["C", 0.3333, 0.8333, 0.0627], ["C", 0.1667, 1.0, 0.0627], ["C", 0.3333, 0.3333, 0.0627], ["C", 0.5, 0.6667, 0.0627], ["C", 0.5, 0.1667, 0.0627], ["C", 0.6667, 0.5, 0.0627], ["C", 0.8333, 0.8333, 0.0627], ["C", 0.6667, 1.0, 0.0627], ["C", 0.8333, 0.3333, 0.0627], ["C", 0.0, 0.6667, 0.0627], ["C", 0.0, 0.1667, 0.0627], ["Si", 0.1667, 0.5, 0.1004], ["Si", 0.3333, 0.8333, 0.1004], ["Si", 0.1667, 1.0, 0.1004], ["Si", 0.3333, 0.3333, 0.1004], ["Si", 0.5, 0.6667, 0.1004], ["Si", 0.5, 0.1667, 0.1004], ["Si", 0.6667, 0.5, 0.1004], ["Si", 0.8333, 0.8333, 0.1004], ["Si", 0.6667, 1.0, 0.1004], ["Si", 0.8333, 0.3333, 0.1004], ["Si", 0.0, 0.6667, 0.1004], ["Si", 0.0, 0.1667, 0.1004], ["C", 0.1667, 0.6667, 0.113], ["C", 0.3333, 0.0, 0.113], ["C", 0.1667, 0.1667, 0.113], ["C", 0.3333, 0.5, 0.113], ["C", 0.5, 0.8333, 0.113], ["C", 0.5, 0.3333, 0.113], ["C", 0.6667, 0.6667, 0.113], ["C", 0.8333, 0.0, 0.113], ["C", 0.6667, 0.1667, 0.113], ["C", 0.8333, 0.5, 0.113], ["C", 0.0, 0.8333, 0.113], ["C", 0.0, 0.3333, 0.113], ["Si", 0.1667, 0.6667, 0.1506], ["Si", 0.3333, 0.0, 0.1506], ["Si", 0.1667, 0.1667, 0.1506], ["Si", 0.3333, 0.5, 0.1506], ["Si", 0.5, 0.8333, 0.1506], ["Si", 0.5, 0.3333, 0.1506], ["Si", 0.6667, 0.6667, 0.1506], ["Si", 0.8333, 0.0, 0.1506], ["Si", 0.6667, 0.1667, 0.1506], ["Si", 0.8333, 0.5, 0.1506], ["Si", 0.0, 0.8333, 0.1506], ["Si", 0.0, 0.3333, 0.1506], ["C", 1.0, 0.5, 0.1631], ["C", 0.1667, 0.8333, 0.1631], ["C", 0.0, 0.0, 0.1631], ["C", 0.1667, 0.3333, 0.1631], ["C", 0.3333, 0.6667, 0.1631], ["C", 0.3333, 0.1667, 0.1631], ["C", 0.5, 0.5, 0.1631], ["C", 0.6667, 0.8333, 0.1631], ["C", 0.5, 1.0, 0.1631], ["C", 0.6667, 0.3333, 0.1631], ["C", 0.8333, 0.6667, 0.1631], ["C", 0.8333, 0.1667, 0.1631], ["Si", 1.0, 0.5, 0.2008], ["Si", 0.1667, 0.8333, 0.2008], ["Si", 0.0, 0.0, 0.2008], ["Si", 0.1667, 0.3333, 0.2008], ["Si", 0.3333, 0.6667, 0.2008], ["Si", 0.3333, 0.1667, 0.2008], ["Si", 0.5, 0.5, 0.2008], ["Si", 0.6667, 0.8333, 0.2008], ["Si", 0.5, 1.0, 0.2008], ["Si", 0.6667, 0.3333, 0.2008], ["Si", 0.8333, 0.6667, 0.2008], ["Si", 0.8333, 0.1667, 0.2008], ["C", 0.1667, 0.6667, 0.2134], ["C", 0.3333, 0.0, 0.2134], ["C", 0.1667, 0.1667, 0.2134], ["C", 0.3333, 0.5, 0.2134], ["C", 0.5, 0.8333, 0.2134], ["C", 0.5, 0.3333, 0.2134], ["C", 0.6667, 0.6667, 0.2134], ["C", 0.8333, 0.0, 0.2134], ["C", 0.6667, 0.1667, 0.2134], ["C", 0.8333, 0.5, 0.2134], ["C", 0.0, 0.8333, 0.2134], ["C", 0.0, 0.3333, 0.2134], ["H", 0.1667, 0.6667, 0.2348], ["H", 0.3333, 0.0, 0.2348], ["H", 0.1667, 0.1667, 0.2348], ["H", 0.3333, 0.5, 0.2348], ["H", 0.5, 0.8333, 0.2348], ["H", 0.5, 0.3333, 0.2348], ["H", 0.6667, 0.6667, 0.2348], ["H", 0.8333, 0.0, 0.2348], ["H", 0.6667, 0.1667, 0.2348], ["H", 0.8333, 0.5, 0.2348], ["H", 0.0, 0.8333, 0.2348], ["H", 0.0, 0.3333, 0.2348], ["O", 0.031, 0.7573, 0.6826], ["Ba", 0.7637, 0.6788, 0.7945], ["Ba", 0.6137, 0.9884, 0.7903], ["O", 0.6992, 0.311, 0.9682], ["O", 0.5914, 0.1674, 0.7557], ["O", 0.6867, 0.8542, 0.5792], ["O", 0.8844, 0.3625, 0.7016], ["O", 0.6235, 0.2162, 0.8069], ["Si", 0.4065, 0.3953, 0.7748], ["Si", 0.0196, 0.6775, 0.8455], ["O", 0.3467, 0.3604, 0.7443], ["O", 0.7015, 0.0297, 0.8518], ["O", 0.2298, 0.4078, 0.6435], ["Si", 0.7647, 0.7919, 0.718], ["Si", 0.7259, 0.8958, 0.8429], ["Ba", 0.1499, 0.0465, 0.935], ["O", 0.3382, 0.797, 0.7856], ["Ba", 0.9959, 0.3643, 0.6131], ["O", 0.0635, 0.2511, 0.7084], ["O", 0.643, 0.8432, 0.7122], ["O", 0.974, 0.9968, 0.5791], ["Ba", 0.8808, 0.1012, 0.672], ["O", 0.2837, 0.5899, 0.8811], ["O", 0.0925, 0.0105, 0.6595], ["Ba", 0.0849, 0.1112, 0.7502], ["O", 0.8072, 0.9311, 0.8139], ["O", 0.6486, 0.8473, 0.9679], ["O", 0.8313, 0.8751, 0.864], ["O", 0.8282, 0.8342, 0.748], ["O", 0.4892, 0.8307, 0.9244], ["Ba", 0.1851, 0.6308, 0.6699], ["O", 0.0541, 0.838, 0.8544], ["Si", 0.8298, 0.0003, 0.5912], ["O", 0.8657, 0.5799, 0.832], ["O", 0.1706, 0.0008, 0.7119], ["O", 0.4709, 0.6864, 0.6721], ["Si", 0.0141, 0.365, 0.7186], ["Ba", 0.3024, 0.5163, 0.933], ["O", 0.9618, 0.8191, 0.9047], ["O", 0.098, 0.5622, 0.7781], ["O", 0.5131, 0.9929, 0.9681], ["O", 0.5642, 0.7541, 0.841], ["Ba", 0.5263, 0.1109, 0.6332], ["Ba", 0.5972, 0.4139, 0.9406], ["O", 0.099, 0.0736, 0.8793], ["Ba", 0.4552, 0.6187, 0.6225], ["O", 0.6015, 0.9847, 0.6708], ["Ba", 0.0655, 0.1526, 0.8315], ["Ba", 0.3357, 0.3684, 0.6883], ["O", 0.186, 0.833, 0.5786], ["O", 0.4713, 0.5665, 0.7829], ["O", 0.9717, 0.3188, 0.7507], ["Si", 0.1092, 0.4855, 0.8794], ["Si", 0.9562, 0.3958, 0.7778], ["O", 0.5231, 0.5045, 0.5788], ["Ba", 0.8983, 0.2308, 0.9475], ["Ba", 0.1999, 0.1825, 0.6173], ["O", 0.1506, 0.5296, 0.7181], ["Ba", 0.4518, 0.8576, 0.8766], ["O", 0.8262, 0.1414, 0.5782], ["Ba", 0.4531, 0.0945, 0.7115], ["Ba", 0.376, 0.657, 0.7444], ["O", 0.361, 0.1891, 0.9654], ["Ba", 0.9921, 0.7467, 0.6216], ["Si", 0.9854, 0.9027, 0.8773], ["O", 0.0382, 0.5917, 0.8714], ["O", 0.9714, 0.0153, 0.9675], ["Si", 0.527, 0.8362, 0.6884], ["O", 0.7129, 0.6262, 0.7111], ["O", 0.0003, 0.5221, 0.5786], ["O", 0.8995, 0.9008, 0.6975], ["O", 0.6647, 0.5259, 0.623], ["O", 0.9541, 0.5274, 0.641], ["O", 0.6672, 0.3598, 0.58], ["Ba", 0.8033, 0.3116, 0.8441], ["O", 0.1704, 0.3366, 0.5803], ["O", 0.1533, 0.3223, 0.9661], ["Si", 0.6383, 0.2895, 0.7782], ["O", 0.4746, 0.9737, 0.5796], ["O", 0.4869, 0.2461, 0.6685], ["O", 0.3588, 0.7045, 0.9686], ["O", 0.5562, 0.3835, 0.7779], ["Si", 0.1678, 0.73, 0.7918], ["Si", 0.5054, 0.8475, 0.9558], ["O", 0.0763, 0.7976, 0.7796], ["O", 0.4868, 0.5125, 0.9669], ["O", 0.1636, 0.8452, 0.9655], ["O", 0.321, 0.8287, 0.6229], ["O", 0.3343, 0.6898, 0.5791], ["O", 0.2772, 0.2959, 0.7958], ["O", 0.8481, 0.0264, 0.6222], ["O", 0.0728, 0.3721, 0.8553], ["O", 0.8088, 0.6473, 0.5786], ["O", 0.0378, 0.4164, 0.9081], ["Ba", 0.0066, 0.6508, 0.9331], ["O", 0.8136, 0.6344, 0.9659], ["Si", 0.3271, 0.8304, 0.5913], ["Si", 0.6661, 0.5039, 0.5919], ["Ba", 0.3145, 0.5526, 0.8236], ["O", 0.1536, 0.7041, 0.8248], ["O", 0.3943, 0.8314, 0.7052], ["O", 0.3409, 0.1603, 0.5802], ["Si", 0.0601, 0.9208, 0.687], ["Ba", 0.7508, 0.4785, 0.6732], ["Ba", 0.9784, 0.666, 0.7335], ["O", 0.8146, 0.4201, 0.7736], ["O", 0.0135, 0.4867, 0.9677], ["O", 0.9483, 0.3033, 0.8031]]}, "definitions": "The barrier for holes is the channel's valence edge less the insulator's, and that for electrons is the insulator's conduction edge less the channel's. By our own rule, the glass's valence edge passes over one filled level for every 20 anions, which in oxides usually puts it 0.2 to 0.7 eV under the highest, and with nitrogen can put it further. Its conduction edge passes over up to as many empty levels that are spread over fewer than ten atoms.", "run_times": ["r²SCAN and HSE06 on the channel's crystal (8 atoms): 8 s on 16 vCPUs (Intel Xeon).", "melt, quench and vibrations of the glass with PET-MAD, 6 runs (101 atoms): 2,441 to 2,555 s each on 4 vCPUs (AMD EPYC).", "r²SCAN relaxation of the glass in the DFT code, 6 runs (101 atoms): 226 to 687 s each on 16 vCPUs (AMD EPYC, Intel Xeon).", "levels of the glass in the DFT code, once with HSE06 and twice with dielectric-dependent PBE0, 6 runs (101 atoms): 217 to 261 s each on 16 vCPUs (AMD EPYC).", "melt and quench of the insulator on the channel with PET-MAD, 10 runs (276 atoms): 920 to 2,690 s each on 16 vCPUs (AMD EPYC, Intel Xeon).", "r²SCAN relaxation of the stack in the DFT code, 10 runs (372 atoms): 213 to 1,163 s each on 16 vCPUs (AMD EPYC, Intel Xeon)."]}